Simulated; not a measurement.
{"material": "amorphous Ta₈₄W₁₆ oxide", "family": "optical oxide films and glasses", "design": {"base": "Ta", "second": "W", "second_percent": 16, "third": null, "third_percent": 0, "fourth": null, "fourth_percent": 0}, "nominal_atomic_percent": {"O": 72.07, "Ta": 23.46, "W": 4.47}, "method": "One cell of this glass, which learned potentials quenched from the melt and DFT then relaxed. One cell's values scatter about the glass's. Springs kept the hot anions from pairing. So fast a quench leaves more disorder than a real glass has, and the composition may really crystallise or unmix. VASP then calculated the cells in r²SCAN+rVV10 at one k-point, without spin. A learned potential proposes how the ions follow a strain or a field, and directions in which it slides are pinned. That can leave one cell's modulus a fifth too high. The moduli are Voigt's averages, an upper bound. Neighbours are counted within 1.32 times the cation's usual distance to its three nearest anions, and their means are over the cations. The mean bond length averages each kind of bond's median. The formation energy is from the elements' crystals and molecules, with no correction. The electrons' responses are plain r²SCAN's. The spectrum is of independent electrons on a finer mesh, with the empty bands raised by HSE06's shift. Tauc's line is fitted where α is 30,000 to 200,000 per cm, and no gap is given where it ends well below the cells' lowest transitions. The index is at 633 nm, from ε∞ in a finite field, with that spectrum's dispersion.", "check_against_measurements": {"summary": "Against measurements on dense films and bulk glasses of oxides and oxynitrides, this method's mean error, and its root-mean-square error in a change, were: density 1% low and 5% (45 cases); Young's modulus 18% low and 21% (29 cases); index 1% high and 3% (34 cases); dielectric constant κ 3% low and 37% (76 cases); Tauc gap 13% low and 23% (31 cases, and 1 with no value). Over amorphous materials of all sorts, they were 1% high and 2% for 50 bond lengths, and 1% high and 13% for 53 coordination numbers. No formation energy or thermal conductivity was compared.", "properties": {"density": {"bar": "met", "least_change_taken_as_resolved": "12%"}, "Young's modulus": {"bar": "missed, with an error in a change of 21% (23% among films), against a bar of 11% and 64% for predicting no change", "least_change_taken_as_resolved": "26%"}, "refractive index": {"bar": "missed, with an error in a change of 4.1% among films, against a bar of 3.5% and 19% for predicting no change", "least_change_taken_as_resolved": "7%"}, "dielectric constant κ": {"bar": "missed, with an error in a change of 37% (45% among films), against a bar of 15% and 90% for predicting no change", "least_change_taken_as_resolved": "57%"}, "Tauc gap": {"bar": "missed, with an error in a change of 23%, against a bar of 9% and 39% for predicting no change", "least_change_taken_as_resolved": "26%"}, "mean bond length": {"bar": "missed, with an error in a change of 2.7% among films, against a bar of 2% and 22% for predicting no change", "least_change_taken_as_resolved": "4%"}, "mean coordination number": {"bar": "missed, with an error in a change of 13% (15% among films), against a bar of 10% and 69% for predicting no change", "least_change_taken_as_resolved": "17%"}}}, "atoms_in_the_cell": {"O": 75, "Ta": 24, "W": 5}, "density_g_per_cm3": 6.79, "youngs_modulus_gpa": 61.772, "mean_coordination": 5.414, "mean_bond_length_angstrom": 1.933, "formation_energy_ev_per_atom": -2.861, "static_dielectric_constant": 23.857, "refractive_index": 2.067, "tauc_gap_ev": 4.003, "bulk_modulus_gpa": 38.294, "shear_modulus_gpa": 25.087, "electronic_dielectric_constant": 4.069, "hse06_gap_between_levels_at_gamma_ev": 4.046, "failures": [], "structure_from_the_learned_potential": {"cubic_cell_side_angstrom": 11.718, "positions_angstrom": {"O": [[7.95, 3.3, 9.05], [1.441, 9.376, 4.011], [6.328, 0.064, 3.879], [7.688, 7.079, 0.627], [11.465, 7.117, 11.184], [9.734, 4.472, 3.493], [7.152, 4.451, 2.221], [7.797, 10.538, 11.048], [1.194, 2.898, 0.614], [9.465, 9.78, 8.153], [10.805, 9.634, 4.45], [5.346, 8.013, 11.068], [5.347, 2.37, 2.778], [10.0, 0.627, 4.205], [0.511, 6.294, 8.655], [4.163, 8.174, 1.583], [1.413, 8.582, 1.737], [2.457, 7.881, 10.604], [8.923, 3.47, 11.701], [3.952, 11.213, 9.213], [9.02, 8.328, 10.555], [11.486, 10.316, 10.734], [0.863, 4.609, 2.758], [10.152, 8.359, 1.368], [9.157, 1.81, 7.215], [8.478, 11.458, 2.329], [7.863, 7.708, 8.203], [2.131, 2.949, 4.171], [4.842, 5.733, 6.439], [5.817, 1.099, 10.023], [1.115, 1.028, 10.233], [6.254, 1.579, 7.49], [5.667, 3.438, 0.186], [6.122, 7.234, 3.033], [11.245, 7.174, 3.421], [4.901, 10.992, 6.865], [7.636, 2.367, 5.164], [2.942, 1.397, 2.209], [0.162, 1.924, 2.624], [1.502, 5.007, 11.017], [11.157, 3.047, 10.279], [9.359, 5.76, 10.376], [10.357, 0.86, 0.358], [11.435, 5.271, 5.657], [6.123, 9.655, 9.014], [11.322, 10.809, 2.138], [7.741, 11.385, 8.585], [1.721, 9.782, 6.64], [5.567, 6.626, 8.769], [0.744, 2.808, 6.464], [3.259, 2.498, 10.64], [1.726, 3.767, 8.705], [2.077, 5.399, 6.727], [2.398, 0.585, 7.231], [3.61, 8.745, 8.191], [5.654, 0.177, 1.266], [10.164, 0.518, 9.175], [3.155, 6.041, 9.139], [4.93, 4.993, 3.748], [3.53, 3.103, 6.658], [1.233, 0.403, 4.822], [6.617, 9.25, 1.601], [3.648, 7.728, 4.223], [3.732, 10.576, 2.884], [11.098, 11.316, 6.716], [9.796, 5.635, 1.223], [10.468, 4.312, 8.183], [3.858, 1.016, 4.757], [6.557, 7.389, 5.694], [8.925, 2.159, 2.457], [3.302, 3.978, 1.8], [7.446, 4.778, 6.948], [4.924, 3.92, 8.873], [8.248, 11.411, 5.833], [5.247, 5.84, 1.003]], "Ta": [[5.025, 2.762, 10.322], [0.529, 10.535, 5.401], [8.834, 3.942, 1.82], [9.497, 3.983, 9.895], [7.594, 2.794, 7.142], [5.815, 11.57, 8.54], [6.765, 6.492, 7.332], [1.343, 2.997, 10.438], [8.064, 0.76, 4.297], [11.51, 9.002, 2.762], [3.616, 4.772, 7.548], [5.175, 6.673, 4.503], [4.651, 0.579, 3.114], [2.356, 1.846, 5.761], [3.23, 10.635, 7.585], [10.471, 0.78, 2.377], [4.148, 7.648, 9.538], [0.403, 4.453, 7.27], [11.305, 5.377, 3.806], [8.028, 9.408, 9.307], [7.181, 10.892, 1.059], [9.402, 11.578, 7.394], [2.961, 8.902, 2.807], [5.201, 4.054, 2.035]], "W": [[1.19, 6.574, 10.252], [1.9, 2.86, 2.336], [11.209, 0.271, 10.587], [9.56, 7.129, 0.148], [5.896, 7.5, 1.05]]}}, "structure_relaxed_by_dft": {"cubic_cell_side_angstrom": 11.648, "positions_angstrom": {"O": [[7.85, 3.248, 9.062], [1.408, 9.37, 3.98], [6.296, 0.03, 3.8], [7.707, 6.967, 0.657], [11.468, 7.087, 11.146], [9.652, 4.356, 3.555], [7.112, 4.48, 2.227], [7.723, 10.444, 10.948], [1.184, 2.856, 0.569], [9.439, 9.684, 8.143], [10.673, 9.626, 4.398], [5.412, 7.999, 11.033], [5.326, 2.364, 2.712], [9.962, 0.62, 4.194], [0.549, 6.32, 8.611], [4.181, 8.147, 1.588], [1.38, 8.469, 1.72], [2.522, 7.971, 10.486], [8.944, 3.426, 0.023], [3.822, 11.004, 9.196], [8.98, 8.237, 10.513], [11.366, 10.302, 10.693], [0.866, 4.651, 2.698], [10.09, 8.345, 1.356], [9.03, 1.784, 7.214], [8.486, 11.364, 2.286], [7.832, 7.61, 8.16], [2.164, 3.005, 4.142], [4.818, 5.732, 6.422], [5.742, 0.963, 10.028], [1.146, 0.99, 10.1], [6.119, 1.514, 7.529], [5.695, 3.404, 0.173], [6.101, 7.161, 3.02], [11.095, 7.177, 3.443], [4.798, 10.893, 6.828], [7.499, 2.324, 5.167], [2.9, 1.414, 2.194], [0.124, 2.016, 2.617], [1.534, 4.976, 10.921], [11.109, 2.913, 10.151], [9.373, 5.675, 10.368], [10.272, 0.914, 0.364], [11.378, 5.284, 5.589], [5.98, 9.454, 8.985], [11.33, 10.801, 2.111], [7.596, 11.172, 8.457], [1.565, 9.72, 6.633], [5.544, 6.571, 8.739], [0.757, 2.836, 6.414], [3.303, 2.483, 10.539], [1.788, 3.799, 8.63], [2.084, 5.444, 6.687], [2.386, 0.61, 7.205], [3.61, 8.618, 7.951], [5.597, 0.164, 1.22], [9.989, 0.516, 9.153], [3.169, 6.077, 9.153], [4.854, 4.952, 3.732], [3.532, 3.133, 6.622], [1.224, 0.46, 4.773], [6.647, 9.191, 1.636], [3.612, 7.701, 4.217], [3.668, 10.538, 2.857], [11.008, 11.329, 6.69], [9.837, 5.596, 1.321], [10.418, 4.317, 8.142], [3.865, 1.053, 4.723], [6.555, 7.332, 5.639], [8.763, 2.117, 2.517], [3.272, 3.977, 1.72], [7.407, 4.701, 6.897], [4.956, 3.895, 8.798], [8.204, 11.319, 5.772], [5.203, 5.81, 0.953]], "Ta": [[5.09, 2.711, 10.239], [0.463, 10.531, 5.337], [8.782, 3.909, 1.853], [9.46, 3.896, 9.832], [7.456, 2.732, 7.12], [5.689, 11.404, 8.52], [6.713, 6.407, 7.265], [1.397, 2.954, 10.356], [8.001, 0.767, 4.233], [11.422, 8.962, 2.733], [3.578, 4.774, 7.581], [5.12, 6.628, 4.503], [4.603, 0.59, 3.04], [2.382, 1.853, 5.733], [3.112, 10.516, 7.532], [10.418, 0.782, 2.364], [4.228, 7.75, 9.455], [0.422, 4.485, 7.199], [11.188, 5.368, 3.74], [7.97, 9.263, 9.248], [7.152, 10.833, 1.036], [9.298, 11.476, 7.358], [2.936, 8.839, 2.772], [5.165, 4.072, 2.002]], "W": [[1.303, 6.576, 10.176], [1.865, 2.901, 2.335], [11.123, 0.335, 10.512], [9.604, 7.046, 0.143], [5.94, 7.447, 1.076]]}}, "run_times": ["melt and quench on the learned potential PET-MAD-S 1.6, 2 runs (100 atoms): 4,443 to 10,990 s each on 4 vCPUs (AMD EPYC, Intel Xeon).", "r²SCAN+rVV10 relaxation in VASP, 6 runs (100 to 104 atoms): 941 to 2,565 s each on 16 vCPUs (AMD EPYC, Intel Xeon).", "r²SCAN response to a field in VASP, 4 runs (100 to 104 atoms): 1,861 to 4,256 s each on 16 vCPUs (AMD EPYC, Intel Xeon).", "r²SCAN response to a field in VASP (again, by damped steps, as the Born charges had missed their sum rule) (100 atoms): 2,535 s on 16 vCPUs (AMD EPYC).", "r²SCAN+rVV10 force constants in VASP, 4 runs (100 to 104 atoms): 682 to 978 s each on 16 vCPUs (AMD EPYC).", "r²SCAN+rVV10 elastic constants in VASP, 6 runs (100 to 104 atoms): 935 to 2,209 s each on 16 vCPUs (AMD EPYC, Intel Xeon).", "HSE06 levels in VASP, 4 runs (100 to 104 atoms): 262 to 419 s each on 16 vCPUs (AMD EPYC, Intel Xeon).", "r²SCAN optical spectrum in VASP, 4 runs (100 to 104 atoms): 561 to 1,188 s each on 16 vCPUs (AMD EPYC, Intel Xeon).", "melt and quench on the learned potential PET-MAD-S 1.6 (with VASP's single points, to correct its pressure), 4 runs (100 to 104 atoms): 3,994 to 8,445 s each on 4 vCPUs (AMD EPYC, Intel Xeon)."]}